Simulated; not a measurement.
{"formula": "C16H28Mg3N2O24", "space_group": "P-1", "property": "band gap under pressure", "method": {"name": "r²SCAN+rVV10, from cells of slightly less and more volume with the shape and atoms relaxed, at 0 K", "program": "dft", "known_error": "In our tests of r²SCAN on nine mostly stiff crystals without moments, the gap's dE/d ln V was on average 1.0 eV from the measured one and its dE/dP 7 meV per GPa, though a soft crystal's error per GPa can be many times that."}, "notes": ["Its molecules, chains or layers are only weakly bound to one another, so the modulus, and any slope per GPa, is rough.", "The remaining notes are on the crystal's structure and ground state.", "The gap in r²SCAN+rVV10 is typically 20 to 30% too narrow, by our tests."], "caution": "Some of these results are doubtful; see the notes after them.", "values": {"gap_slope_with_pressure_meV_per_GPa": -18.4, "gap_slope_with_log_volume_eV": 0.54, "least_direct_gap_slope_with_log_volume_eV": 0.54, "hydrostatic_bulk_modulus_GPa": 29.2}, "structure": {"cell": {"a": 7.123, "b": 8.899, "c": 10.916, "alpha": 74.49, "beta": 74.66, "gamma": 78.29}, "sites": [["N", "2i", 0.2807, 0.3795, 0.3238], ["H", "2i", 0.041, 0.0025, 0.7494], ["H", "2i", 0.0664, 0.7412, 0.7033], ["H", "2i", 0.0886, 0.6865, 0.995], ["H", "2i", 0.0908, 0.8644, 0.5704], ["H", "2i", 0.1093, 0.1566, 0.7581], ["H", "2i", 0.1233, 0.2495, 0.036], ["H", "2i", 0.2401, 0.5396, 0.8403], ["H", "2i", 0.2255, 0.4818, 0.7201], ["H", "2i", 0.2861, 0.6026, 0.5256], ["H", "2i", 0.3419, 0.9578, 0.0557], ["H", "2i", 0.3412, 0.7226, 0.1096], ["H", "2i", 0.355, 0.7921, 0.6929], ["H", "2i", 0.349, 0.9739, 0.6295], ["H", "2i", 0.3962, 0.986, 0.9015], ["Mg", "1a", 0, 0, 0], ["Mg", "2i", 0.294, 0.1367, 0.3227], ["C", "2i", 0.2538, 0.2831, 0.5517], ["C", "2i", 0.2766, 0.4185, 0.434], ["C", "2i", 0.2877, 0.4244, 0.0984], ["C", "2i", 0.2912, 0.5709, 0.4357], ["C", "2i", 0.2998, 0.4862, 0.2116], ["C", "2i", 0.3163, 0.6827, 0.318], ["C", "2i", 0.3224, 0.64, 0.2032], ["C", "2i", 0.3271, 0.8484, 0.3182], ["O", "2i", 0.007, 0.8454, 0.6587], ["O", "2i", 0.0185, 0.2251, 0.0047], ["O", "2i", 0.0221, 0.0764, 0.8043], ["O", "2i", 0.2228, 0.5769, 0.7501], ["O", "2i", 0.2369, 0.3077, 0.6622], ["O", "2i", 0.2514, 0.1514, 0.5286], ["O", "2i", 0.2699, 0.5219, 0.9942], ["O", "2i", 0.2795, 0.8907, 0.4253], ["O", "2i", 0.2894, 0.2773, 0.1213], ["O", "2i", 0.2979, 0.9524, 0.9797], ["O", "2i", 0.3775, 0.9471, 0.2127], ["O", "2i", 0.4087, 0.885, 0.6896]], "relaxed_in": "r²SCAN+rVV10", "starting_structure": "a measured one from the Crystallography Open Database"}, "ground_state": {"method": "r²SCAN+rVV10", "program": "dft", "energy_above_hull_meV_per_atom": 93, "band_gap_eV": 3.41, "magnetic_order": "none"}, "notes_on_the_results": {"notes": ["With 2% less and more volume (steps of 0.02 in ln V), and the shape and atoms relaxed, the pressure changes by +0.62 and −0.55 GPa, which is a bulk modulus of 29.2 GPa. Each 1% of volume changes a by 0.58%, b by 0.10% and c by 0.20%, and the angles too.", "The r²SCAN+rVV10 gap changes by −11 meV when squeezed and by +10 meV when stretched, so dE/d ln V is 0.54 eV and dE/dP is −18.4 meV per GPa.", "The gap stays direct, so the least direct gap has nearly the same slope.", "A slope of under 1 eV in the volume is within the method's error, so even its sign is unsure."]}, "run_times": {"this_property": ["r²SCAN+rVV10 relaxation in a fixed cell, 11 runs (73 atoms, 72 k-points): from 51 s (6 steps) to 3.3 min (7 steps) on 16 vCPUs, summing to 21 min.", "r²SCAN+rVV10 single point with band energies, 3 runs (73 atoms, 18 k-points, bands at 66 k-points): 25 to 64 s each on 16 vCPUs, summing to 2.5 min.", "Together these used 6.3 vCPU-hours."]}}